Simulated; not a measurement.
{"formula": "ThBC", "space_group": "P4_122", "property": "relaxed structure and formation energy", "method": {"name": "r²SCAN", "program": "our DFT code", "known_error": "On alloys and other crystals with few anions or none in our tests, it missed measured formation enthalpies by 0.05 eV per atom and volumes by 1.5% on average. Its competing phases and elements may have used one too. Put on one zero, their energies agreed within 0.13 meV per atom in nine of ten, but about one magnetic run in fifty ended in another state."}, "notes": ["A learned potential took the relaxation's first steps, and DFT finished it. No distortion of lower symmetry was looked for, except any that an order of spins or orbitals brings, so the crystal may be unstable against one.", "The values with spin–orbit coupling rest on a further run, with no atom moved. All the others leave it out. In our tests on ThN and ThTe, the coupling raised the formation energy by 0.01 eV per atom in our DFT code, but by 0.06 and 0.03 in VASP.", "The hull is built from a list of measured and predicted phases of these elements, in the same method. Most of those were relaxed by a learned potential and then loosely by DFT, which in a few left the potential's cell as it was.", "In our tests the cohesive energies of Th to Cm missed by up to 1 eV per atom.", "The states at the Fermi level are averaged over about 0.1 eV.", "The formation energy is relative to fcc Th, α-rhombohedral B and graphite.", "Thorium has no stable isotope, so this crystal is radioactive."], "structure": {"cell": {"a": 3.791, "c": 25.366}, "sites": [["Th", "8d", 0.1875, 0.3072, 0.0707], ["B", "8d", 0.196, 0.3512, 0.2269], ["C", "8d", 0.185, 0.3062, 0.1683]], "relaxed_in": "r²SCAN", "before_relaxation": {"source": "a calculated one from the Materials Project", "space_group": "P4_122", "cell": {"a": 3.79, "c": 25.372}, "sites": [["Th", "8d", 0.1888, 0.305, 0.0708], ["B", "8d", 0.1982, 0.3506, 0.2269], ["C", "8d", 0.1875, 0.3045, 0.1683]]}}, "values": {"formation_energy_eV_per_atom": -0.58, "energy_above_hull_meV_per_atom": 0, "cohesive_energy_eV_per_atom": 7.16, "band_gap_eV": 0.0, "states_at_fermi_level_per_eV_per_atom": 0.33, "unenhanced_sommerfeld_coefficient_mJ_per_K2_per_mol_of_atoms": 0.77, "density_g_per_cm3": 9.29, "volume_Å3_per_atom": 15.19, "magnetic_order": "none", "formation_energy_with_spin_orbit_eV_per_atom": -0.581, "band_gap_with_spin_orbit_eV": 0.0, "states_at_fermi_level_with_spin_orbit_per_eV_per_atom": 0.32, "dimensions_of_bonding": 3, "is_polar": false, "nearest_neighbours_Å": {"B–C": 1.5, "Th–C": 2.48}, "neighbours": {"Th": "5 C at 2.48 to 2.73 Å, 6 B at 2.84 to 3.11 Å and 9 Th at 3.79 to 3.86 Å", "B": "1 C at 1.50 Å, 1 B at 1.63 Å (C–B–B 143°) and 6 Th at 2.84 to 3.11 Å", "C": "1 B at 1.50 Å and 5 Th at 2.48 to 2.73 Å"}, "lowest_mixture_of_other_formulas": [{"formula": "Th3B2C3", "space_group": "P2/m", "share_of_atoms": 0.533, "formation_energy_eV_per_atom": -0.537, "structure_is_from": "the Materials Project"}, {"formula": "Th3B2C4", "space_group": "Immm", "share_of_atoms": 0.3, "formation_energy_eV_per_atom": -0.538, "structure_is_by_analogy": true}, {"formula": "ThB4", "space_group": "P4/mbm", "share_of_atoms": 0.167, "formation_energy_eV_per_atom": -0.652, "structure_is_from": "the Materials Project"}], "energy_above_that_mixture_meV_per_atom": -24}, "measured": ["Measured: density 9.47 g/cm³ (from unit cell)."], "notes_on_the_results": {"notes": ["Another structure of this formula, one built by analogy with a form of UBC, in space group Cmcm, lies 52 meV per atom above the crystal.", "The relaxed crystal is itself among the listed phases, one from the Materials Project, and the Materials Project or the COD lists a sample in its space group.", "No lower state came from starting with parallel spins."]}, "run_times": {"relaxation_and_ground_state": ["The learned potential PET-MAD, first guess at the structure, which DFT may not use (24 atoms): 14 s on 4 vCPUs (Intel Xeon).", "Our DFT code, r²SCAN single point, 2 runs (24 atoms): 39 s (36 k-points, spin-polarised) and 41 s (98 k-points, light settings) on 4 vCPUs (AMD EPYC).", "Our DFT code, r²SCAN single point, 3 runs (24 atoms): from 18 s (98 k-points, spin-polarised, light settings) to 39 s (242 k-points) on 16 vCPUs, summing to 79 s.", "Our DFT code, r²SCAN relaxation (24 atoms, 98 k-points, 8 steps): 27 s on 16 vCPUs (AMD EPYC).", "Our DFT code, r²SCAN single point with band energies (24 atoms, 128 k-points, bands at 77 k-points): 40 s on 16 vCPUs (AMD EPYC).", "Our DFT code, r²SCAN single point with density of states (24 atoms, 98 k-points, 784-point k-mesh for the density of states): 31 s on 16 vCPUs (AMD EPYC).", "Our DFT code, r²SCAN+SOC single point with density of states (24 atoms, 98 k-points, 784-point k-mesh for the density of states): 2.1 min on 16 vCPUs (AMD EPYC).", "Together these used 88 vCPU-minutes."]}}